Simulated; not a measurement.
{"formula": "NiPt5Se12", "space_group": "C2/m", "property": "electric field gradients and quadrupole couplings", "method": {"name": "r²SCAN+rVV10", "program": "our DFT code", "known_error": "In our tests on 74 crystals, 83 quadrupole couplings of various elements lay typically 10% from the measured ones, and within 25% four times in five, though small ones can be far off."}, "notes": ["The gradients are for atoms at rest. Vzz is the tensor's principal value of largest size. A coupling is the size of eQVzz/h, for the isotope's tabulated quadrupole moment Q (Stone, IAEA, INDC(NDS)-0833, 2021). A site's number counts its element's sites in the structure's order.", "Spin–orbit coupling is left out, which can move the gradients at and beside Pt. In our tests it moved some heavy elements' by next to nothing, and Bi's in Bi₂Se₃ by over half.", "The gradient at Ni is less sure than the known error says. In our repeats of gradients over 0.3 × 10²¹ V/m² that passed our other checks, our DFT code's and VASP's sizes differed by over a quarter at 17 of 48 sites of Ni and 12 of 44 of Ir, against 4% of all others."], "caution": "Some of these results are doubtful; see the notes after them.", "values": {"sites": {"Ni": {"Vzz_1e21_V_per_m2": 0.81, "asymmetry": 0.11, "Vzz_axis": "at 56° to its shortest bond (to Se)", "isotope": "61Ni", "quadrupole_coupling_size_MHz": 3.17, "highest_NQR_line_MHz": 1.59}, "Pt1": {"Vzz_1e21_V_per_m2": null}, "Pt2": {"Vzz_1e21_V_per_m2": null}, "Pt3": {"Vzz_1e21_V_per_m2": null}, "Se1": {"Vzz_1e21_V_per_m2": -7.47, "asymmetry": 0.06}, "Se2": {"Vzz_1e21_V_per_m2": 5.58, "asymmetry": 0.86}, "Se3": {"Vzz_1e21_V_per_m2": 5.6, "asymmetry": 0.87}, "Se4": {"Vzz_1e21_V_per_m2": -7.18, "asymmetry": 0.06}}}, "structure": {"cell": {"a": 6.367, "b": 11.029, "c": 11.198, "beta": 100.89}, "sites": [["Ni", "2a", 0, 0, 0], ["Pt", "2d", 0, 0.5, 0.5], ["Pt", "4g", 0, 0.3334, 0], ["Pt", "4h", 0, 0.1667, 0.5], ["Se", "4i", 0.1266, 0, 0.3797], ["Se", "4i", 0.2828, 0, 0.8841], ["Se", "8j", 0.1993, 0.1607, 0.116], ["Se", "8j", 0.1265, 0.3334, 0.3788]], "relaxed_in": "r²SCAN+rVV10", "starting_structure": "a calculated one from the Alexandria database"}, "ground_state": {"method": "r²SCAN+rVV10", "program": "our DFT code", "energy_above_hull_meV_per_atom": 13, "magnetic_order": "none"}, "notes_on_the_results": {"notes": ["In 10²¹ V/m², Vzz comes out as +9.31 (asymmetry 0.08) at Pt1, +7.65 (asymmetry 0.01) at Pt2 and +9.27 (asymmetry 0.03) at Pt3. That isn't given as a value, since it's what is left of large parts that cancel, on which our codes have disagreed.", "By Löwdin's projections, Ni's d orbitals hold 8.64 electrons, and dxy + dx²−y² − (dxz + dyz)/2 − dz² is −0.03, with z along the axis of Vzz. These counts move charge from anions to cations, so they compare only between sites with like neighbours, and to about 0.03 electron. A positive imbalance makes Vzz more positive, but uneven p orbitals, which aren't counted, often outweigh it.", "At Se1, Se2, Se3 and Se4, a coarser mesh of k-points may change the gradient by up to a quarter, or by 0.04 × 10²¹ V/m² where it is small.", "Where the asymmetry is near 1, Vzz's sign and axis say little.", "The remaining notes are on the crystal's structure and ground state.", "The ground state's bands, in r²SCAN+rVV10, touch or overlap only slightly, and that functional can close a real gap."]}, "run_times": {"this_property": ["Our DFT code, r²SCAN+rVV10 single point with electric field gradients, 2 runs (18 atoms): 37 s (320 k-points) and 48 s (480 k-points) on 16 vCPUs (AMD EPYC).", "Our DFT code, r²SCAN+rVV10 single point (18 atoms, 320 k-points): 58 s on 16 vCPUs (AMD EPYC).", "Together these used 38 vCPU-minutes."]}}